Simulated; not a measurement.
{"formula": "C30H32N2O2S2Si2", "space_group": "P-1", "property": "relaxed structure and formation energy", "method": {"name": "r²SCAN+rVV10", "program": "dft", "known_error": "On molecular and organic crystals with hydrogen in our tests, none with a Hubbard U, it put 14 formation energies 0.1 eV per atom below their measured enthalpies, and made volumes 5% too small, on average. Its competing phases and elements may have used any of our builds. Put on one zero, their energies agreed within 0.13 meV per atom in nine of ten, but about one magnetic run in fifty ended in another state."}, "notes": ["The hull is built from a list of measured and predicted phases of these elements, in the same method. Most of those were relaxed by a learned potential and then loosely by DFT, which in a few left the potential's cell as it was.", "The formation energy leaves out zero-point energy, which matters with so much hydrogen.", "The cohesive energy is relative to free atoms, and not to free molecules.", "An organic compound can lie far above the hull and still keep, since its bonds change only over high barriers.", "The groups are judged by their atoms' distances, and leave out bonds to metals.", "A label such as H1 counts that element's sites, in the structure's order.", "Our list of phases has no other structure of this formula, so none was compared."], "caution": "Some of these results are doubtful; see the notes after them.", "structure": {"cell": {"a": 5.524, "b": 11.497, "c": 11.81, "alpha": 98.89, "beta": 98.33, "gamma": 96.85}, "sites": [["N", "2i", 0.2045, 0.4616, 0.4047], ["H", "2i", 0.0624, 0.5959, 0.9394], ["H", "2i", 0.059, 0.8817, 0.8485], ["H", "2i", 0.1262, 0.7251, 0.0497], ["H", "2i", 0.1069, 0.3929, 0.9415], ["H", "2i", 0.075, 0.9919, 0.1035], ["H", "2i", 0.0941, 0.7033, 0.7017], ["H", "2i", 0.1987, 0.0834, 0.2394], ["H", "2i", 0.1097, 0.9148, 0.5554], ["H", "2i", 0.3141, 0.3712, 0.7659], ["H", "2i", 0.3112, 0.5247, 0.1073], ["H", "2i", 0.3925, 0.0118, 0.5778], ["H", "2i", 0.4134, 0.1916, 0.918], ["H", "2i", 0.3704, 0.8857, 0.6463], ["H", "2i", 0.3986, 0.8375, 0.1909], ["H", "2i", 0.4775, 0.81, 0.831], ["H", "2i", 0.4548, 0.9413, 0.0985], ["Si", "2i", 0.1829, 0.0476, 0.7483], ["C", "2i", 0.0275, 0.0449, 0.18], ["C", "2i", 0.0261, 0.1667, 0.6979], ["C", "2i", 0.0179, 0.3439, 0.0003], ["C", "2i", 0.0551, 0.7475, 0.3343], ["C", "2i", 0.0565, 0.5296, 0.3502], ["C", "2i", 0.1512, 0.6513, 0.3731], ["C", "2i", 0.1736, 0.5292, 0.7244], ["C", "2i", 0.2256, 0.6541, 0.7436], ["C", "2i", 0.2712, 0.9565, 0.62], ["C", "2i", 0.346, 0.4674, 0.7796], ["C", "2i", 0.3919, 0.3495, 0.1303], ["C", "2i", 0.4059, 0.5247, 0.4669], ["C", "2i", 0.4381, 0.7136, 0.815], ["C", "2i", 0.4622, 0.1227, 0.8543], ["C", "2i", 0.4396, 0.4735, 0.1482], ["O", "2i", 0.1895, 0.2832, 0.0619], ["S", "2i", 0.4333, 0.6755, 0.4655]], "relaxed_in": "r²SCAN+rVV10", "before_relaxation": {"source": "a measured one from the Crystallography Open Database", "space_group": "P-1", "cell": {"a": 5.76, "b": 11.689, "c": 11.95, "alpha": 97.47, "beta": 100.54, "gamma": 97.55}, "sites": [["N", "2i", 0.2077, 0.4622, 0.4069], ["H", "2i", 0.046, 0.604, 0.951], ["H", "2i", 0.0582, 0.903, 0.8386], ["H", "2i", 0.076, 0.73, 0.03], ["H", "2i", 0.088, 0.397, 0.957], ["H", "2i", 0.0899, 0.9952, 0.1432], ["H", "2i", 0.119, 0.691, 0.701], ["H", "2i", 0.1542, 0.0836, 0.2589], ["H", "2i", 0.1587, 0.929, 0.5667], ["H", "2i", 0.308, 0.391, 0.762], ["H", "2i", 0.339, 0.513, 0.116], ["H", "2i", 0.3654, 0.0351, 0.5831], ["H", "2i", 0.3898, 0.1658, 0.9152], ["H", "2i", 0.4034, 0.93, 0.65], ["H", "2i", 0.4558, 0.8264, 0.1796], ["H", "2i", 0.473, 0.78, 0.819], ["H", "2i", 0.4728, 0.9367, 0.1178], ["Si", "2i", 0.1767, 0.0507, 0.741], ["C", "2i", 0.0259, 0.0421, 0.1986], ["C", "2i", 0.0278, 0.1709, 0.693], ["C", "2i", 0.0282, 0.3401, 0.0066], ["C", "2i", 0.053, 0.7458, 0.3374], ["C", "2i", 0.0577, 0.5303, 0.3528], ["C", "2i", 0.153, 0.6488, 0.375], ["C", "2i", 0.1711, 0.5283, 0.721], ["C", "2i", 0.228, 0.6504, 0.737], ["C", "2i", 0.2895, 0.9774, 0.6208], ["C", "2i", 0.3393, 0.4701, 0.7777], ["C", "2i", 0.4012, 0.3512, 0.1376], ["C", "2i", 0.4039, 0.5245, 0.4671], ["C", "2i", 0.4322, 0.7079, 0.8052], ["C", "2i", 0.4414, 0.122, 0.8533], ["C", "2i", 0.4493, 0.4711, 0.1522], ["O", "2i", 0.2006, 0.2838, 0.07], ["S", "2i", 0.4316, 0.6728, 0.4654]]}}, "values": {"formation_energy_eV_per_atom": -0.05, "energy_above_hull_meV_per_atom": 285, "cohesive_energy_eV_per_atom": 4.87, "band_gap_eV": 1.87, "gap_is_direct": true, "least_direct_gap_eV": 1.87, "density_g_per_cm3": 1.31, "volume_Å3_per_atom": 10.36, "magnetic_order": "none", "covalent_groups_of_non_metals_per_formula_unit": {"C30H32N2O2S2Si2": 1}, "dimensions_of_bonding": 0, "is_polar": false, "nearest_neighbours_Å": {"H–C": 1.08, "C–C": 1.22, "N–C": 1.31, "C–O": 1.35, "C–S": 1.73, "Si–C": 1.83}, "neighbours": {"N": "2 C at 1.31 and 1.36 Å (112° apart)", "H1, H2, H3, H4, H5, H6, H7, H8, H9, H10, H11, H12, H13, H14, H15 and H16": "1 C at 1.08 to 1.09 Å", "Si": "4 C (1 at 1.83, 2 at 1.86 and 1 at 1.87 Å) [SiC₄ tetrahedron]", "C1, C9 and C14": "3 H at 1.09 Å and 1 Si at 1.86 to 1.87 Å", "C2": "1 C at 1.22 Å and 1 Si at 1.83 Å (C–C–Si 174°)", "C3": "3 H at 1.09 Å and 1 O at 1.42 Å", "C4": "2 C at 1.22 and 1.39 Å (179° apart)", "C5": "1 N at 1.36 Å and 2 C at 1.40 and 1.46 Å", "C6": "2 C at 1.39 and 1.40 Å (131° apart) and 1 S at 1.73 Å", "C7": "3 C (1 at 1.40, 1 at 1.41 and 1 at 1.46 Å)", "C8, C10, C13 and C15": "1 H at 1.08 Å and 2 C at 1.38 to 1.41 Å (C–C–C 120 to 122°)", "C11": "1 O at 1.35 Å and 2 C at 1.40 Å", "C12": "1 N at 1.31 Å, 1 C at 1.43 Å (N–C–C 124°) and 1 S at 1.73 Å", "O": "2 C at 1.35 and 1.42 Å (118° apart)", "S": "2 C at 1.73 Å (89° apart)"}, "lowest_mixture_of_other_formulas": [{"formula": "CH4", "space_group": "I-43m", "share_of_atoms": 0.464, "formation_energy_eV_per_atom": -0.258, "structure_is_from": "the Materials Project"}, {"formula": "C", "share_of_atoms": 0.336}, {"formula": "(NH4)2Si(NH3)S3·2NH3", "space_group": "P-1", "share_of_atoms": 0.131, "formation_energy_eV_per_atom": -0.467, "structure_is_from": "the Materials Project"}, {"formula": "SiO2", "space_group": "P3_221", "share_of_atoms": 0.04, "formation_energy_eV_per_atom": -3.055, "structure_is_from": "the Materials Project"}, {"formula": "SiS2", "space_group": "P2_1/c", "share_of_atoms": 0.02, "formation_energy_eV_per_atom": -0.753, "structure_is_from": "the Materials Project"}, {"formula": "Si2ON2", "space_group": "Cmc2_1", "share_of_atoms": 0.008, "formation_energy_eV_per_atom": -1.873, "structure_is_from": "the Materials Project"}], "energy_above_that_mixture_meV_per_atom": 285}, "measured": ["The calculation began from the structure of COD 4077057 (Wong et al., Organometallics, 2002, doi:10.1021/om020517e)."], "notes_on_the_results": {"notes": ["DFT reaches this structure both by itself and after a learned potential has taken the relaxation's first steps. No distortion of lower symmetry was looked for, except any that an order of spins or orbitals brings, so the crystal may be unstable against one.", "Its volume ends 6% smaller than in the measured structure from which it began. The calculation leaves out thermal and zero-point expansion.", "The strongest bonds, judged by their lengths, form separate H₃₂Si₂C₃₀O₂N₂S₂ groups, and the shortest contact between those is H–H at 2.20 Å. Between atoms other than H it is C–O at 3.35 Å.", "The formation energy is relative to N₂ molecules, H₂ molecules, diamond Si, graphite, O₂ molecules and orthorhombic S₈.", "The SiS₂ in the mixture lies 7 meV per atom below a measured form, which is in space group Ibam (COD 1010272).", "No moments survive from a start with parallel spins.", "The band gap is direct, at the zone-boundary point k = (0, 0.5, 0). The valence bands are as high at a point near k = (−0.17, 0.25, 0.5), to within 0.01 eV. Here k is in the reciprocal axes of the conventional cell.", "In our tests on crystals of molecules, so narrow a gap in r²SCAN+rVV10 was typically 25 to 40% narrower than HSE06's, which may itself be too narrow."]}, "run_times": {"relaxation_and_ground_state": ["The learned potential PET-MAD, first guess at the structure, which DFT may not use (70 atoms): 60 s on 4 vCPUs (AMD EPYC).", "r²SCAN+rVV10 single point, 2 runs (70 atoms, 16 k-points, spin-polarised): 17 to 21 s each on 16 vCPUs.", "r²SCAN+rVV10 relaxation, 5 runs (70 atoms): from 12 s (16 k-points, 2 steps) to 44 s (16 k-points, 16 steps) on 16 vCPUs (AMD EPYC), summing to 2.2 min.", "r²SCAN+rVV10 single point with band energies, 3 runs (70 atoms, 16 k-points): from 17 s (bands at 15 k-points) to 33 s (bands at 81 k-points) on 16 vCPUs (AMD EPYC), summing to 75 s.", "Together these used 70 vCPU-minutes."]}}